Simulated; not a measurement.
{"formula": "RaEuHfSnO6", "space_group": "F-43m", "property": "magnetic ground state among collinear orders", "method": {"name": "r²SCAN", "program": "dft", "known_error": "On compounds whose moments are Eu's in our tests, it told rightly whether a magnet has a net moment or is an antiferromagnet in 40 of 65, gave a net moment to 25 of the 51 antiferromagnets, and gave moments to all 6 that have no magnetic order."}, "notes": ["The moments are spins alone, and a site's is that within a sphere whose radius is about 0.4 of its atom's shortest bond.", "The values with spin–orbit coupling rest on a further run, with no atom moved and the spins started along c. All the others leave it out.", "Nearly all the compounds of Ra from which the hull is built are copies of like elements' compounds, so a missing competing phase is likelier than usual.", "r²SCAN can make the volume of a compound of divalent Eu 5% too small.", "Going by its formulas, the lowest mixture of competing phases holds more trivalent Eu than the crystal does. r²SCAN binds that ion too weakly, and so puts the crystal too low against that mixture, by up to about 50 meV per atom.", "r²SCAN puts europium's filled 4f states too high, so the real gap may be much wider than r²SCAN's.", "With spin–orbit coupling a gap in r²SCAN is usually too narrow, so it needn't be nearer the real one than the gap without."], "caution": "Some of these results are doubtful; see the notes after them.", "structure": {"cell": {"a": 8.286}, "sites": [["Ra", "4a", 0, 0, 0], ["Eu", "4b", 0.5, 0.5, 0.5], ["Hf", "4c", 0.25, 0.25, 0.25], ["Sn", "4d", 0.75, 0.75, 0.75], ["O", "24g", 0.5007, 0.25, 0.25]], "relaxed_in": "r²SCAN", "starting_structure": "a guess, made by putting other elements into another crystal's structure, with its cell estimated from like compounds, by learned potentials and a fit to DFT's volumes"}, "values": {"magnetic_order": "ferromagnetic", "kind_of_order_is_decided_in_this_method": true, "net_moment_μB_per_formula_unit": 7.0, "magnetisation_T": 0.57, "site_moments_μB": {"Eu": 6.9}, "with_spin_orbit": {"sizes_of_spin_moments_μB": {"Eu": 6.87}, "net_spin_moment_μB_per_formula_unit": 6.98}, "without_it_on_the_same_k_points": {"sizes_of_spin_moments_μB": {"Eu": 6.9}, "net_spin_moment_μB_per_formula_unit": 7.0}, "list_of_orders": [{"order": "parallel spins", "energy_meV_per_magnetic_atom": 0}, {"order": "spins opposed in half of the Eu–Eu pairs at 5.86 Å", "energy_meV_per_magnetic_atom": 1.3}, {"order": "spins opposed in 7/12 of the Eu–Eu pairs at 5.86 Å", "energy_meV_per_magnetic_atom": 1.5}, {"order": "spins opposed in 2/3 of the Eu–Eu pairs at 5.86 Å", "energy_meV_per_magnetic_atom": 1.9}]}, "ground_state": {"method": "r²SCAN", "program": "dft", "energy_above_hull_meV_per_atom": 63}, "notes_on_the_results": {"notes": ["By their coarse meshes of k-points, the list's energies can be several meV off.", "The pairs that O bridges at over 140° are Eu–O–Eu at 5.86 Å (180°).", "This is the lowest state found from four collinear starts. The list's distances and energies, per Eu, are from rougher runs with fewer k-points, on the structure relaxed from parallel spins. With the full k-points, and relaxed only where that promised a gain, the best other state lies 1.3 meV per Eu higher."]}}